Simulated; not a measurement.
{"formula": "LaIrGe", "space_group": "P2_13", "property": "plasma frequency and Fermi velocity", "method": {"name": "r²SCAN", "program": "The DFT code and BoltzTraP2 26.3.1", "known_error": "In our tests on 28 metals, its plasma frequencies missed the measured ones by 13% in the median and were mostly too high, most of all in the magnets Fe and FeSn, at 1.7 and 2.6 times the measured."}, "notes": ["BoltzTraP2 interpolated the bands from 121 irreducible k-points. The sums over the Fermi surface are at 300 K, without spin–orbit coupling. The plasma frequency is Drude's, unscreened. All electrons are taken to have one mean free path λ, which isn't calculated. Correlations that make electrons heavier are left out."], "structure": {"cell": {"a": 6.508}, "sites": [["La", "4a", 0.1154, 0.1154, 0.1154], ["Ir", "4a", 0.8139, 0.8139, 0.8139], ["Ge", "4a", 0.4107, 0.4107, 0.4107]], "relaxed_in": "r²SCAN", "starting_structure": "a calculated one from the Alexandria database"}, "values": {"plasma_frequency_eV": 2.7, "rms_fermi_velocity_1e5_m_per_s": 4.82, "resistivity_times_mean_free_path_1e-16_ohm_m2": 33.1}, "ground_state": {"method": "r²SCAN", "program": "dft", "energy_above_hull_meV_per_atom": 0, "magnetic_order": "none"}, "notes_on_the_results": {"notes": ["On their own k-mesh, these sums have 0.28 states per eV and atom at the Fermi level."]}, "run_times": {"this_property": ["r²SCAN single point with band energies (12 atoms, 250 k-points, bands at 22 k-points): 60 s on 4 vCPUs (Intel Xeon).", "r²SCAN single point with band energies, 4 runs (12 atoms, 250 k-points): from 9 s (bands at 48 k-points) to 83 s (bands at 320 k-points) on 16 vCPUs, summing to 3.4 min.", "BoltzTraP2, band interpolation and Boltzmann transport, 3 runs (12 atoms, 5 bands): from 3 s (22 irreducible k-points) to 3 s (121 irreducible k-points) on 4 vCPUs (Intel Xeon), summing to 9 s.", "Together these used 59 vCPU-minutes."]}}